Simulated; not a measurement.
{"formula": "V4Re", "space_group": "R-3m", "property": "relaxed structure and formation energy", "method": {"name": "r²SCAN", "program": "dft", "known_error": "On alloys and other crystals with few anions or none in our tests, it missed measured formation enthalpies by 0.05 eV per atom and volumes by 1.5% on average. Its competing phases and elements may have used any of our builds. Put on one zero, their energies agreed within 0.13 meV per atom in nine of ten, but about one magnetic run in fifty ended in another state."}, "notes": ["A learned potential took the relaxation's first steps, and DFT finished it. No distortion of lower symmetry was looked for, except any that an order of spins or orbitals brings, so the crystal may be unstable against one.", "The values with spin–orbit coupling rest on a further run, with no atom moved. All the others leave it out.", "The hull is built from a list of measured and predicted phases of these elements, in the same method. Most of those were relaxed by a learned potential and then loosely by DFT, which in a few left the potential's cell as it was.", "In our tests the cohesive energies of 22 transition metals missed by 0.4 eV per atom on average, and a compound carries its elements' errors in proportion.", "The states at the Fermi level are averaged over about 0.1 eV.", "A label such as V1 counts that element's sites, in the structure's order.", "The formation energy is relative to bcc V and hcp Re.", "Our list of phases has no other structure of this formula, so none was compared."], "structure": {"cell": {"a": 4.206, "c": 13.153}, "sites": [["V", "6c", 0, 0, 0.1965], ["V", "6c", 0, 0, 0.3995], ["Re", "3a", 0, 0, 0]], "relaxed_in": "r²SCAN", "before_relaxation": {"source": "a calculated one from the Alexandria database", "space_group": "R-3m", "cell": {"a": 4.253, "c": 13.09}, "sites": [["V", "6c", 0, 0, 0.1971], ["V", "6c", 0, 0, 0.3999], ["Re", "3a", 0, 0, 0]]}}, "values": {"formation_energy_eV_per_atom": -0.262, "energy_above_hull_meV_per_atom": 0, "cohesive_energy_eV_per_atom": 5.51, "band_gap_eV": 0.0, "states_at_fermi_level_per_eV_per_atom": 1.12, "unenhanced_sommerfeld_coefficient_mJ_per_K2_per_mol_of_atoms": 2.65, "density_g_per_cm3": 9.64, "volume_Å3_per_atom": 13.43, "magnetic_order": "none", "formation_energy_with_spin_orbit_eV_per_atom": -0.252, "band_gap_with_spin_orbit_eV": 0.0, "states_at_fermi_level_with_spin_orbit_per_eV_per_atom": 1.12, "dimensions_of_bonding": 3, "is_polar": false, "nearest_neighbours_Å": {"V–V": 2.55, "V–Re": 2.58}, "neighbours": {"V1": "10 V at 2.55 to 2.97 Å and 4 Re (1 at 2.58 and 3 at 3.02 Å)", "V2": "3 Re at 2.58 Å and 11 V at 2.60 to 2.99 Å", "Re": "14 V (8 at 2.58 and 6 at 3.02 Å)"}, "lowest_mixture_of_other_formulas": [{"formula": "V3Re", "space_group": "Fm-3m", "share_of_atoms": 0.64, "formation_energy_eV_per_atom": -0.31, "structure_is_from": "the Materials Project"}, {"formula": "V8Re", "space_group": "C2/m", "share_of_atoms": 0.36, "formation_energy_eV_per_atom": -0.146, "structure_is_from": "our own calculations"}], "energy_above_that_mixture_meV_per_atom": -11}, "notes_on_the_results": {"notes": ["The relaxed crystal is itself among the listed phases, one from Alexandria.", "Weak moments appear on a coarse mesh of k-points, but not on the finest."]}, "run_times": {"relaxation_and_ground_state": ["The learned potential PET-OMat, first guess at the structure, which DFT may not use (5 atoms): 9 s on 4 vCPUs (Intel Xeon).", "r²SCAN single point, 18 runs: from 7 s (5 atoms, 675 k-points, light settings) to 49 s (10 atoms, 392 k-points, spin-polarised, light settings) on 4 vCPUs (Intel Xeon), summing to 6.9 min.", "r²SCAN single point, 2 runs (10 atoms, spin-polarised, light settings): 17 s (350 k-points) and 20 s (392 k-points) on 16 vCPUs (Intel Xeon).", "r²SCAN relaxation, 2 runs (5 atoms): 7 s (1,600 k-points, 5 steps) and 16 s (675 k-points, spin-polarised, 6 steps) on 16 vCPUs (Intel Xeon).", "r²SCAN single point with band energies (5 atoms, 675 k-points, bands at 317 k-points): 16 s on 4 vCPUs (Intel Xeon).", "r²SCAN single point with density of states (5 atoms, 7×7×7 k-mesh, 14×14×14 k-mesh for the density of states): 11 s on 4 vCPUs (Intel Xeon).", "r²SCAN+SOC single point with density of states (5 atoms, 7×7×7 k-mesh, 14×14×14 k-mesh for the density of states): 13 s on 16 vCPUs (Intel Xeon).", "Together these used 49 vCPU-minutes."]}}